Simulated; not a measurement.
{"formula": "Pt2InGe", "space_group": "Pmmn", "property": "Bader charges", "method": {"name": "r²SCAN, with Bader's analysis of the density", "program": "our DFT code", "known_error": "In our tests on over 100 crystals, our DFT code's and VASP's mean charges of an element differed by 0.01 e in the median, and by about 0.3 e at most, in perchlorates, where our DFT code's match a calculation with all the electrons."}, "notes": ["A Bader charge is not an oxidation state: in a salt it's usually smaller, and in an alloy it also counts how the atoms share the space.", "Our own script averages the atoms' charges, and gives any maximum of the density on a bond between two like atoms of a non-metal or metalloid to those atoms.", "Electrons between the atoms, as in an electride, count as an atom's unless the density has a maximum there.", "The values leave out spin–orbit coupling."], "structure": {"origin_choice": 2, "cell": {"a": 3.925, "b": 5.475, "c": 6.898}, "sites": [["Pt", "4e", 0.25, 0.0011, 0.2194], ["In", "2a", 0.25, 0.25, 0.5739], ["Ge", "2b", 0.25, 0.75, 0.9094]], "relaxed_in": "r²SCAN", "starting_structure": "a calculated one from the Alexandria database"}, "values": {"mean_charges_e": {"Pt": -0.77, "In": 0.85, "Ge": 0.69}, "mean_basin_volumes_Å3": {"Pt": 21.3, "In": 17.7, "Ge": 13.8}}, "ground_state": {"method": "r²SCAN", "program": "our DFT code", "energy_above_hull_meV_per_atom": 1, "magnetic_order": "none"}, "notes_on_the_results": {"notes": ["The remaining notes are on the crystal's structure and ground state.", "The crystal's relaxation began in space group P2_1/m with 8 atoms in the primitive cell, and ended within 0.03 Å of the higher symmetry of space group Pmmn."]}, "run_times": {"this_property": ["Our DFT code, r²SCAN single point with Bader charges (8 atoms, 630 k-points): 13 s on 16 vCPUs (AMD EPYC)."]}}